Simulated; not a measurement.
{"formula": "Pt3In7", "space_group": "Im-3m", "property": "phonon-limited electrical resistivity", "method": {"name": "Harmonic phonons and their coupling to the electrons by linear response in r²SCAN, without spin–orbit coupling, and then the Boltzmann equation, whose result our own script scales to the converged plasma energy", "program": "dft", "known_error": "In our tests it gave 0.35 to 1.6 times the measured resistivities of 37 compounds, and typically 0.85 times."}, "notes": ["The mesh of phonons stands for a supercell 16 Å wide. The electrons' smearing of 0.4 eV, with which the phonons were calculated, can hide a weak charge-density wave. For the sums over the Fermi surface, the phonons and their coupling were interpolated onto a much denser mesh.", "The wire is a square one along an edge of the cubic cell, whose walls scatter every electron diffusely. Wires in other directions may differ: in our two tests on cubic metals, they gave up to 7% more in NiAl, and about twice as much in ReO₃.", "The mean free path isn't scaled to the converged plasma energy, and its convergence with the mesh for the Fermi surface wasn't checked. With an eighth of the points on the mesh for the Fermi surface, the resistivity comes out within 1%, and the wire's differs by under 1%. The full mesh's density of states is within 3% of the converged one. The phonons' own mesh wasn't refined.", "Spin–orbit coupling is left out, which may matter with Pt.", "In our tests on 20 superconductors, λ in r²SCAN was typically 1.5 times the value inferred from experiment."], "structure": {"cell": {"a": 9.506}, "sites": [["Pt", "12e", 0.3455, 0, 0], ["In", "12d", 0.25, 0, 0.5], ["In", "16f", 0.1626, 0.1626, 0.1626]], "relaxed_in": "r²SCAN", "starting_structure": "a measured one from the Crystallography Open Database"}, "values": {"resistivity_300K_microohm_cm": 14, "resistivity_rise_300K_percent_per_K": 0.34, "resistivity_77K_microohm_cm": 2.9, "resistivity_of_8nm_wire_along_best_of_three_axes_300K_microohm_cm": 45, "current_weighted_mean_free_path_300K_nm": 15, "drude_lifetime_300K_fs": 16, "electronic_thermal_conductivity_by_wiedemann_franz_300K_W_per_m_K": 52, "plasma_energy_eV": 4.7, "root_mean_square_fermi_speed_1e6_m_per_s": 0.92, "states_of_both_spins_at_fermi_level_per_eV_per_atom": 0.21, "electron_phonon_coupling_lambda": 0.25, "transport_electron_phonon_coupling": 0.26, "phonon_energy_below_which_half_of_the_transport_coupling_lies_meV": 9.9, "phonon_energy_below_which_half_of_the_resistivity_at_77K_lies_meV": 9.1}, "ground_state": {"method": "r²SCAN", "program": "dft", "energy_above_hull_meV_per_atom": 14, "magnetic_order": "none"}, "notes_on_the_results": {"notes": ["In μΩ cm, the resistivity is 1207 times the transport coupling, λ_tr, over the square of the plasma energy in eV, times 0.98 for how fully 300 K excites the phonons, and times 1.00 for the rest: the current favours the states that scatter least, and the bands change within kT of the Fermi level. The rise with temperature and the value at 77 K are by Ziman's formula, which at 77 K lay 10 to 80% above the full Boltzmann equation in our tests."]}, "run_times": {"this_property": ["r²SCAN single point, 2 runs (20 atoms): 6 s (3×3×3 k-mesh) and 22 s (6×6×6 k-mesh) on 4 vCPUs.", "r²SCAN relaxation (20 atoms, 5×5×5 k-mesh, 2 steps): 12 s on 4 vCPUs (Intel Xeon 6975P-C).", "r²SCAN DFPT electron–phonon coupling with its ground state, Boltzmann resistivity and Eliashberg equations (20 atoms, 4×4×4 k-mesh, 2×2×2 q-mesh, 10×10×10 fine k- and q-mesh): 15 min on 60 vCPUs (AMD EPYC).", "Together these used 15 vCPU-hours."]}}